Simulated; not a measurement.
{"formula": "K2AgU3Se8", "space_group": "Cm", "property": "magnetic ground state among collinear orders", "method": {"name": "r²SCAN+rVV10", "program": "dft", "known_error": "On compounds of Ce, Yb and the actinides in our tests, it told rightly whether a magnet has a net moment or is an antiferromagnet in 29 of 41, and gave moments to 30 of 43 that have no magnetic order. Its competing phases and elements may have used any of our builds. Put on one zero, their energies agreed within 0.13 meV per atom in nine of ten, but about one magnetic run in fifty ended in another state."}, "notes": ["The moments are spins alone, and a site's is that within a sphere whose radius is about 0.4 of its atom's shortest bond.", "A label such as U2 counts that element's sites, in the structure's order.", "The values with spin–orbit coupling rest on a further run, with no atom moved and the spins started along c. All the others leave it out. A small change in an actinide's spin doesn't show that the coupling matters little.", "The polarisation is averaged over about 0.1 eV.", "A partly filled 5f shell has several states in r²SCAN, and a calculation can end in one that is up to 0.1 eV per atom above the lowest, with another gap and another ranking of the magnetic orders. An order of the 5f electrons can distort a crystal far more here than it really does: in our tests it strained a cubic one by 3.5%.", "The moments on uranium are the spins alone, without the orbital moment, which opposes the spin and is usually as large or larger. The real moments on uranium, and their order, may be quite different, or they may vanish.", "r²SCAN+rVV10 can give a metal moments that are too large, or that the real one lacks, and can choose the wrong order."], "caution": "Some of these results are doubtful; see the notes after them.", "structure": {"cell": {"a": 14.436, "b": 8.121, "c": 8.049, "beta": 107.06}, "sites": [["K", "2a", 0, 0, 0], ["K", "2a", 0.3353, 0, 0.008], ["Ag", "2a", 0.4583, 0, 0.535], ["U", "2a", 0.9159, 0, 0.4867], ["U", "4b", 0.1691, 0.2531, 0.499], ["Se", "2a", 0.1182, 0, 0.7002], ["Se", "2a", 0.2089, 0, 0.2998], ["Se", "2a", 0.6445, 0, 0.7205], ["Se", "2a", 0.7146, 0, 0.2892], ["Se", "4b", 0.366, 0.2509, 0.6886], ["Se", "4b", 0.4746, 0.2507, 0.2979]], "relaxed_in": "r²SCAN+rVV10", "starting_structure": "a calculated one from the Alexandria database"}, "values": {"magnetic_order": "ferromagnetic", "kind_of_order_is_decided_in_this_method": false, "net_moment_μB_per_formula_unit": 5.0, "magnetisation_T": 0.13, "site_moments_μB": {"Ag": -0.03, "U2": 1.74, "U1": 1.91, "Se1": -0.08, "Se4": -0.09, "Se6": -0.09, "Se2": -0.1, "Se5": -0.1, "Se3": -0.11}, "spin_polarisation_at_fermi_level_percent": 100, "whole_band_gap_of_the_insulating_spin_eV": 1.71, "with_spin_orbit": {"sizes_of_spin_moments_μB": {"U": {"from": 1.6, "to": 1.76}}, "net_spin_moment_μB_per_formula_unit": 4.7}, "without_it_on_the_same_k_points": {"sizes_of_spin_moments_μB": {"U": {"from": 1.75, "to": 1.9}}, "net_spin_moment_μB_per_formula_unit": 5.0}}, "ground_state": {"method": "r²SCAN+rVV10", "program": "dft", "energy_above_hull_meV_per_atom": 63}, "notes_on_the_results": {"notes": ["By their coarse meshes of k-points, the list's energies can be several meV off.", "The runs in the list of orders had another structure, spin state or filling of the orbitals than the ground state, so their energies don't measure the coupling of its spins.", "The crystal's relaxation began in space group R3m with 14 atoms in the primitive cell, and didn't keep that symmetry.", "The magnetic order is undecided, since an order that lay near or below parallel spins in rougher runs has no final run on this structure. The values are for the lowest that has one.", "This is the lowest state found from 13 collinear starts. The list's distances and energies, per U, are from rougher runs with fewer k-points, on one structure from earlier in the search, far from the final one. With the two compared states relaxed and with the full k-points, the best other state (spins opposed in 2/3 of the pairs at 4.10 Å, none at 4.13 Å and 1/3 at 8.42 Å) lies 12.9 meV per U higher. The list leaves out further states, from +19.2 up.", "Parallel spins gain 114 meV per U by a distortion that changes the crystal's symmetry, to which an opposed order led. Much of that gain may come from another filling of the f orbitals, and not from the atoms' moves.", "Another order, which lay 0.2 meV per U below parallel spins in the rougher runs, has no final run on this state's structure. So their lead may be smaller.", "It is a half-metal, with its gap in the minority spin. r²SCAN puts the filled 5f levels of uranium too high and the empty ones too low, which can close a gap, and then makes its magnetic order and spin polarisation unreliable.", "The ground state's bands, in r²SCAN+rVV10, touch or overlap only slightly, and that functional can close a real gap.", "Spin–orbit coupling takes the ground state's density of states at the Fermi level from 0.11 to 0.05 per eV per atom."]}}